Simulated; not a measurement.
{"formula": "Sn2SeS3", "space_group": "Cm", "property": "phonon spectrum", "method": {"name": "harmonic phonons by finite displacements in r²SCAN+rVV10", "program": "The DFT code for the forces and phonopy 4.13 for the interpolation, with our own scripts for the force constants and sums", "known_error": "In our tests of r²SCAN on insulators without moments, the highest optical frequency at Γ, without any longitudinal shift, was typically 1.3% from the measured one (91 crystals) and the entropy at 298 K 1.2% (62), with nine in ten within about 6 and 4%, but one soft polar mode was 30% too low."}, "notes": ["The force constants are from frozen waves at 6 distinct wavevectors, on a superlattice that is at least 7 Å across.", "The LO–TO splitting is from Born charges and ε∞ found by perturbation theory with r²SCAN.", "The optical frequencies at Γ are without the shift of the longitudinal modes.", "The sums over the modes are given whether or not the crystal survives to each temperature, and leave out anharmonicity and thermal expansion.", "An instability between the calculated wavevectors could be missed, as could a weak one to a uniform strain.", "The Debye temperature is that of a Debye spectrum with the same mean frequency, and can lie far from the usual one, which rests on the sound waves.", "The dispersion's lines are in the reciprocal axes of the conventional cell, and run from Γ up to the wave that doubles the primitive cell. A point with * is interpolated, which is least sure for the lowest branches, and can make a real mode imaginary. At ζ = 0 the longitudinal modes have their shift for that direction. On a superlattice under 10 Å across, a low mode with * can be off by half or more, as one was in our test of HfVGe. Here the interpolation may well make the lowest modes too soft.", "Wavevectors q are in the reciprocal axes of the conventional cell.", "The values leave out spin–orbit coupling.", "The remaining notes are on the crystal's structure and ground state.", "The gap in r²SCAN+rVV10 is typically 20 to 30% too narrow, by our tests."], "caution": "Some of these results are doubtful; see the notes after them.", "structure": {"cell": {"a": 13.688, "b": 3.704, "c": 6.407, "beta": 117.83}, "sites": [["Sn", "2a", 0, 0, 0], ["Sn", "2a", 0.5004, 0, 0.4974], ["Se", "2a", 0.1332, 0, 0.7982], ["S", "2a", 0.3799, 0, 0.711], ["S", "2a", 0.6196, 0, 0.2848], ["S", "2a", 0.8798, 0, 0.2128]], "relaxed_in": "r²SCAN+rVV10", "starting_structure": "a calculated one from the Open Quantum Materials Database"}, "values": {"has_imaginary_modes": false, "highest_frequency_cm-1": 345, "optical_frequencies_at_gamma_cm-1": [71, 90, 148, 157, 158, 197, 201, 202, 213, 232, 259, 273, 294, 310, 331], "highest_longitudinal_frequency_at_gamma_cm-1": 343, "frequencies_at_zone_boundary_cm-1": {"q = (1, 0, 0)": [25, 25, 42, 72, 91, 139, 153, 159, 187, 203, 205, 213, 235, 262, 274, 294, 308, 345], "q = (1, 0, 1/2)": [41, 44, 66, 72, 116, 119, 148, 186, 194, 211, 215, 229, 251, 266, 290, 301, 304, 307], "q = (0, 0, 1/2)": [46, 51, 68, 73, 117, 122, 140, 187, 188, 213, 214, 231, 255, 266, 277, 297, 313, 315], "q = (1/2, 1/2, 0)": [66, 68, 115, 121, 134, 148, 159, 188, 198, 223, 234, 250, 260, 264, 277, 294, 299, 302], "q = (1/2, 1/2, 1/2)": [70, 72, 89, 93, 141, 146, 168, 171, 203, 211, 220, 250, 264, 269, 277, 294, 301, 307]}, "dispersion_cm-1": {"(ζ, 0, 0)": {"ζ = 0": [0, 0, 0, 71, 90, 148, 157, 158, 197, 201, 202, 213, 232, 259, 273, 294, 310, 343], "ζ = 1/4*": [9, 9, 16, 71, 90, 147, 156, 158, 195, 202, 202, 213, 233, 259, 273, 294, 310, 344], "ζ = 1/2*": [18, 18, 29, 71, 91, 144, 155, 159, 191, 202, 204, 213, 234, 260, 273, 294, 309, 344], "ζ = 3/4*": [23, 23, 39, 72, 91, 140, 154, 159, 188, 203, 205, 213, 235, 261, 274, 294, 308, 345], "ζ = 1": [25, 25, 42, 72, 91, 139, 153, 159, 187, 203, 205, 213, 235, 262, 274, 294, 308, 345]}, "(0, ζ, 0)": {"ζ = 0": [0, 0, 0, 71, 90, 153, 157, 158, 197, 202, 213, 231, 259, 273, 291, 294, 310, 331], "ζ = 1/4*": [41, 59, 67, 100, 127, 148, 155, 174, 203, 206, 234, 246, 255, 268, 284, 297, 305, 308], "ζ = 1/2*": [65, 68, 115, 122, 133, 148, 159, 188, 198, 223, 235, 250, 260, 264, 277, 294, 299, 302], "ζ = 3/4*": [47, 56, 70, 101, 129, 149, 157, 172, 206, 209, 235, 244, 255, 263, 270, 289, 302, 315], "ζ = 1": [25, 25, 42, 72, 91, 139, 153, 159, 187, 203, 205, 213, 235, 262, 274, 294, 308, 345]}, "(0, 0, ζ)": {"ζ = 0": [0, 0, 0, 71, 90, 148, 158, 164, 197, 201, 213, 232, 245, 272, 281, 300, 310, 335], "ζ = 1/8*": [3, 20, 36, 71, 90, 147, 155, 168, 194, 205, 213, 232, 245, 270, 281, 300, 310, 333], "ζ = 1/4*": [16, 39, 67, 71, 87, 144, 148, 176, 190, 209, 213, 232, 247, 268, 281, 299, 311, 327], "ζ = 3/8*": [32, 56, 61, 81, 98, 136, 141, 185, 187, 212, 213, 231, 252, 267, 279, 298, 311, 319], "ζ = 1/2": [46, 51, 68, 73, 117, 122, 140, 187, 188, 213, 214, 231, 255, 266, 277, 297, 313, 315]}}, "density_of_states": {"bin_width_cm-1": 20, "percent_of_modes": [0, 2, 6, 7, 5, 4, 4, 10, 5, 3, 10, 6, 8, 11, 8, 9, 1, 0]}, "mean_frequency_cm-1": 192, "mean_frequency_by_element_cm-1": {"Sn": 137, "Se": 151, "S": 243}, "debye_temperature_of_the_mean_frequency_K": 369, "widest_gap_cm-1": 0, "zero_point_energy_meV_per_atom": 35.7, "vibrational_free_energy_meV_per_atom": {"50 K": 35, "100 K": 31, "200 K": 14, "298 K": -14, "600 K": -141, "1000 K": -369}, "vibrational_entropy_J_per_K_mol_atoms": {"50 K": 3.6, "100 K": 10.4, "200 K": 22.7, "298 K": 31.5, "600 K": 48.1, "1000 K": 60.7}, "isochoric_heat_capacity_J_per_K_mol_atoms": {"50 K": 6.1, "100 K": 13.9, "200 K": 20.9, "298 K": 23.0, "600 K": 24.4, "1000 K": 24.8}, "isochoric_specific_heat_at_298_K_J_per_g_K": 0.334, "mean_on_site_force_constant_N_per_m": {"Sn": 174, "Se": 121, "S": 119}, "rms_displacement_along_one_axis_at_298_K_Å": null, "rms_displacement_along_one_axis_at_0_K_Å": null, "rms_displacement_by_axis_at_298_K_Å": null}, "ground_state": {"method": "r²SCAN+rVV10", "program": "dft", "energy_above_hull_meV_per_atom": 7, "magnetic_order": "none"}, "notes_on_the_results": {"notes": ["No mode is imaginary at the wavevectors that were calculated. Between them the interpolation dips to 3i cm⁻¹ in a few modes, which is probably its own error.", "The zone's boundary is listed only where a wave doubles the cell. The softest mode there has 61% of its kinetic energy on Sn, 21% on S and 18% on Se, and moves the atoms mostly along b.", "The spectrum has no gap wider than 6 cm⁻¹.", "The displacements are unsettled and may be far off, and the sums at 50 to 200 K are less sure than the rest, since they rest on the longest waves, which the interpolation makes too soft.", "The remaining notes are on the crystal's structure and ground state.", "The crystal's relaxation moved far from the starting structure."]}, "run_times": {"this_property": ["r²SCAN+rVV10 single point, 25 runs (6 atoms, 192 k-points): 17 to 23 s each on 4 vCPUs (AMD EPYC), summing to 8.4 min.", "r²SCAN+rVV10 single point, 72 runs (12 atoms, 96 k-points): 7 to 17 s each on 16 vCPUs (AMD EPYC), summing to 15 min.", "r²SCAN DFPT permittivity and Born charges with their ground state (6 atoms, 120 k-points, 847-point k-mesh for the density and further k-points of its own for the field's response): 47 s on 16 vCPUs (AMD EPYC).", "phonopy, phonon spectrum and thermal properties from given force constants (6 atoms): 2 s on 4 vCPUs (AMD EPYC).", "phonopy, phonon density of states from given force constants (6 atoms): 2 s on 4 vCPUs (AMD EPYC).", "phonopy, phonon dispersion from given force constants (6 atoms): 2 s on 4 vCPUs (AMD EPYC).", "Together these used 4.9 vCPU-hours."]}}